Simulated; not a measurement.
{"formula": "Pt", "space_group": "Fm-3m", "property": "the elastic constants, and the bulk, shear and Young's moduli", "method": {"name": "small strains, starting from the crystal as relaxed in vdW-DF3-opt2", "program": "VASP 6.6.1", "run_in": "vdW-DF3-opt2", "as_run": ["VASP strained the relaxed crystal, in vdW-DF3-opt2."], "in_general": "The cell is strained slightly along each independent direction, its atoms are relaxed, and the elastic constants are read from the stresses, in the ground state's own method and magnetic order. The moduli are Hill's means for a dense polycrystal at 0 K. They say how a perfect crystal gives at first, and nothing of when it yields or breaks. Our DFT code, VASP or ABINIT gives the forces and stresses, and our own scripts fit the constants to them. Outside our DFT code they also relax the atoms, and they correct VASP's stress for its cutoff."}, "notes": ["VASP strained the relaxed crystal, in vdW-DF3-opt2."], "values": {"bulk_modulus_in_GPa": 267, "shear_modulus_in_GPa": 56, "Young's_modulus_in_GPa": 156}, "structure": {"cell": {"a": 3.946}, "sites": [["Pt", "4a", 0, 0, 0]], "relaxed_in": "vdW-DF3-opt2", "starting_structure": "a measured one from the Crystallography Open Database"}, "notes_on_the_results": {"notes": ["Elastic constants in GPa (atoms relaxed under strains of about 2%): C₁₁ = 327, C₁₂ = 237, C₄₄ = 64.1.", "A polycrystal, by Hill's mean: bulk modulus 267 GPa, shear modulus 55.6 GPa, Young's modulus 156 GPa, Poisson's ratio 0.40."]}, "run_times": {"this_calculation": ["The learned potential PET-OMat, finite-difference Hessian to precondition DFT's relaxation, 2 runs (1 atom): 1 s each on 4 vCPUs (AMD EPYC).", "VASP, vdW-DF3-opt2 relaxation in a fixed cell for the elastic constants, 2 runs (1 atom, 29×29×29 k-mesh, 1 step): 61 to 62 s each on 16 vCPUs (AMD EPYC).", "Together these used 33 vCPU-minutes."]}}